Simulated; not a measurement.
{"formula": "Sc6C2NS3", "space_group": "C2/m", "property": "plasma frequency and Fermi velocity", "method": {"name": "r²SCAN", "program": "The DFT code and BoltzTraP2 26.3.1", "known_error": "In our tests on 28 metals, its plasma frequencies missed the measured ones by 13% in the median and were mostly too high, most of all in the magnets Fe and FeSn, at 1.7 and 2.6 times the measured."}, "notes": ["BoltzTraP2 interpolated the bands from 880 irreducible k-points. The sums over the Fermi surface are at 300 K, without spin–orbit coupling. The plasma frequency is Drude's, unscreened. All electrons are taken to have one mean free path λ, which isn't calculated. Correlations that make electrons heavier are left out."], "structure": {"cell": {"a": 5.931, "b": 10.272, "c": 6.187, "beta": 108.62}, "sites": [["Sc", "4i", 0.2643, 0, 0.7926], ["Sc", "8j", 0.2356, 0.1667, 0.2071], ["C", "4g", 0, 0.3332, 0], ["N", "2a", 0, 0, 0], ["S", "2d", 0, 0.5, 0.5], ["S", "4h", 0, 0.1667, 0.5]], "relaxed_in": "r²SCAN", "starting_structure": "a calculated one from the Alexandria database"}, "values": {"plasma_frequency_eV": 3.46, "rms_fermi_velocity_1e5_m_per_s": 6.26, "resistivity_times_mean_free_path_1e-16_ohm_m2": 26.0, "lowest_plasma_frequency_eV": 3.12, "highest_plasma_frequency_eV": 3.65, "resistivity_times_mean_free_path_along_best_axis_1e-16_ohm_m2": 23.7, "resistivity_times_mean_free_path_along_worst_axis_1e-16_ohm_m2": 30.3}, "ground_state": {"method": "r²SCAN", "program": "dft", "energy_above_hull_meV_per_atom": 4, "magnetic_order": "none"}, "notes_on_the_results": {"notes": ["The plasma frequency is 3.65 eV at 7° from a, 3.58 along b and 3.12 at 7° from the normal to the ab plane, with a root mean square of 3.46. On their own k-mesh, these sums have 0.17 states per eV and atom at the Fermi level.", "The resistivity times λ is 23.7 × 10⁻¹⁶ Ω m² at 8° from the normal to the bc plane, 25.0 along b and 30.3 at 8° from c, with a harmonic mean of 26.0."]}, "run_times": {"this_property": ["r²SCAN single point with band energies, 4 runs (12 atoms, 256 k-points): from 9 s (bands at 129 k-points) to 28 s (bands at 880 k-points) on 16 vCPUs (AMD EPYC), summing to 79 s.", "BoltzTraP2, band interpolation and Boltzmann transport, 3 runs (12 atoms, 3 bands): from 3 s (129 irreducible k-points) to 6 s (880 irreducible k-points) on 4 vCPUs (AMD EPYC), summing to 12 s.", "r²SCAN single point with band energies (12 atoms, 256 k-points, bands at 320 k-points): 24 s on 16 vCPUs (AMD EPYC).", "Together these used 28 vCPU-minutes."]}}